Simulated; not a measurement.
{"formula": "Y5CoIn2", "space_group": "Pbam", "property": "electric field gradients and quadrupole couplings", "method": {"name": "r²SCAN", "program": "dft", "known_error": "In our tests on 74 crystals, none a known magnet or with a U, 83 quadrupole couplings lay typically 10% from the measured ones, but small ones can be far off, and in four salts with nearly degenerate d orbitals Fe's Mössbauer splittings were mostly 1.6 to 3 times too large."}, "notes": ["The gradients are for atoms at rest. Vzz is the tensor's principal value of largest size. A coupling is the size of eQVzz/h, for the isotope's tabulated quadrupole moment Q (Stone, IAEA, INDC(NDS)-0833, 2021). A site's number counts its element's sites in the structure's order.", "Spin–orbit coupling is left out, which can move the gradients at and beside In. In our tests it moved some heavy elements' by next to nothing, and Bi's in Bi₂Se₃ by over half.", "The gradients are those of the magnetic state, whose order, uneven filling of the orbitals or slight distortion can give a site a gradient or an asymmetry that the structure's symmetry forbids. Where it makes a site's atoms differ, the largest is given. An NQR line leaves out the hyperfine field of that order, which would split it.", "The remaining notes are on the crystal's structure and ground state.", "r²SCAN puts the magnetic metals Cr, Fe and Co too low in energy beside many of their compounds, so one that has been made can seem unstable, most of all where that element is among its competing phases.", "r²SCAN can give a metal moments that are too large, or that the real one lacks, and can choose the wrong order."], "caution": "Some of these results are doubtful; see the notes after them.", "structure": {"cell": {"a": 6.806, "b": 12.66, "c": 4.945}, "sites": [["Y", "2a", 0, 0, 0], ["Y", "4g", 0.1132, 0.2851, 0], ["Y", "4h", 0.1734, 0.5899, 0.5], ["Co", "2c", 0, 0.5, 0], ["In", "4h", 0.1264, 0.8465, 0.5]], "relaxed_in": "r²SCAN", "starting_structure": "a guess, made by putting other elements into a known structure and scaling its cell"}, "values": {"sites": {"Y1": {"Vzz_1e21_V_per_m2": -4.03, "asymmetry": 0.61}, "Y2": {"Vzz_1e21_V_per_m2": -3.03, "asymmetry": 0.47}, "Y3": {"Vzz_1e21_V_per_m2": 3.29, "asymmetry": 0.21}, "Co": {"Vzz_1e21_V_per_m2": 3.23, "asymmetry": 0.34, "isotope": "59Co", "quadrupole_coupling_size_MHz": 32.8, "highest_NQR_line_MHz": 6.94}, "In": {"Vzz_1e21_V_per_m2": 11.3, "asymmetry": 0.04, "Vzz_axis": "at 69° to its shortest bond (to Y)", "isotope": "115In", "quadrupole_coupling_size_MHz": 211, "highest_NQR_line_MHz": 35.2}}}, "ground_state": {"method": "r²SCAN", "program": "dft", "energy_above_hull_meV_per_atom": 53, "magnetic_order": "antiferromagnetic"}, "notes_on_the_results": {"notes": ["Among the atoms of In, Vzz lies along 2 different directions.", "By Löwdin's projections, In's p orbital along the axis of Vzz holds 0.84 electrons, and the two across it 0.95 each on average. These counts move charge from anions to cations, so they compare only between sites with like neighbours, and to about 0.03 electron. In our tests an imbalance of under 0.2 electron followed the gradient poorly.", "At Y1, Y2, Y3 and Co, a coarser mesh of k-points may change the gradient by up to a quarter, or by 0.04 × 10²¹ V/m² where it is small.", "The remaining notes are on the crystal's structure and ground state.", "The crystal's relaxation moved far from the starting structure."]}, "run_times": {"this_property": ["r²SCAN single point with electric field gradients, 2 runs (16 atoms, spin-polarised): 2.5 min (210 k-points) and 4.3 min (480 k-points) on 16 vCPUs (Intel Xeon).", "r²SCAN single point (16 atoms, 210 k-points, spin-polarised): 2.6 min on 16 vCPUs (Intel Xeon).", "Together these used 2.5 vCPU-hours."]}}